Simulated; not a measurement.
{"formula": "LiMgCrO4", "space_group": "Cmcm", "property": "relaxed structure and formation energy", "method": {"name": "r²SCAN+U (U = 1 eV on Cr)", "program": "dft", "known_error": "On oxides and halides with a U in our tests, it missed measured formation enthalpies by 0.03 eV per atom and volumes by 1% on average. Its competing phases and elements may have used any of our builds. Put on one zero, their energies agreed within 0.13 meV per atom in nine of ten, but about one magnetic run in fifty ended in another state."}, "notes": ["A learned potential took the relaxation's first steps, and DFT finished it. No distortion of lower symmetry was looked for, except any that an order of spins or orbitals brings, so the crystal may be unstable against one.", "The hull is built from a list of measured and predicted phases of these elements, in the same method. Most of those were relaxed by a learned potential and then loosely by DFT, which in a few left the potential's cell as it was.", "The energies of the metals with a U, and of O₂, F₂ and Cl₂, each have a shift that is fitted to measured formation enthalpies.", "A label such as O1 counts that element's sites, in the structure's order.", "The formation energy is relative to bcc Li, hcp Mg, Cr's fitted energy and O₂'s fitted energy.", "Our list of phases has no other structure of this formula, so none was compared.", "Its gap is called direct or indirect in the zone of the magnetic cell, which is twice as large as the crystal's primitive cell and folds its bands.", "r²SCAN+U can choose the wrong magnetic order, or give one to a crystal that really has none."], "caution": "Some of these results are doubtful; see the notes after them.", "structure": {"cell": {"a": 5.559, "b": 8.523, "c": 6.228}, "sites": [["Li", "4c", 0, 0.3468, 0.25], ["Mg", "4a", 0, 0, 0], ["Cr", "4c", 0, 0.6503, 0.25], ["O", "8f", 0, 0.245, 0.526], ["O", "8g", 0.244, 0.52, 0.25]], "relaxed_in": "r²SCAN+U (U = 1 eV on Cr)", "before_relaxation": {"source": "a calculated one from the Open Quantum Materials Database", "space_group": "Cmcm", "cell": {"a": 5.55, "b": 8.513, "c": 6.214}, "sites": [["Li", "4c", 0, 0.3456, 0.25], ["Mg", "4a", 0, 0, 0], ["Cr", "4c", 0, 0.6493, 0.25], ["O", "8f", 0, 0.243, 0.5231], ["O", "8g", 0.2466, 0.518, 0.25]]}}, "values": {"formation_energy_eV_per_atom": -2.313, "energy_above_hull_meV_per_atom": 59, "band_gap_eV": 0.72, "gap_is_direct": true, "least_direct_gap_eV": 0.72, "density_g_per_cm3": 3.31, "volume_Å3_per_atom": 10.54, "magnetic_order": "antiferromagnetic", "kind_of_order_is_decided_in_this_method": true, "net_moment_μB_per_formula_unit": 0.0, "dimensions_of_bonding": 3, "is_polar": false, "nearest_neighbours_Å": {"Cr–O": 1.66, "Li–O": 1.93, "Mg–O": 2.09}, "neighbours": {"Li": "4 O (2 at 1.93 and 2 at 2.00 Å) [LiO₄, with angles of 85, 109 and 126°]", "Mg": "6 O (2 at 2.09 and 4 at 2.12 Å) [MgO₆ octahedron, angles 85 to 95°]", "Cr": "4 O (2 at 1.66 and 2 at 1.75 Å) [CrO₄ tetrahedron, angles 101 to 115°]", "O1": "1 Cr at 1.66 Å, 1 Li at 1.93 Å and 1 Mg at 2.09 Å", "O2": "1 Cr at 1.75 Å, 1 Li at 2.00 Å and 2 Mg at 2.12 Å"}, "shortest_distances_of_other_pairs_Å": {"Li–Cr": 2.59, "Mg–Mg": 3.11, "Li–Mg": 3.34, "Mg–Cr": 3.36}, "lowest_mixture_of_other_formulas": [{"formula": "Li2CrO4", "space_group": "R-3", "share_of_atoms": 0.5, "formation_energy_eV_per_atom": -2.08, "structure_is_from": "the Materials Project"}, {"formula": "MgO", "space_group": "Fm-3m", "share_of_atoms": 0.191, "formation_energy_eV_per_atom": -3.047, "structure_is_from": "the Materials Project"}, {"formula": "MgCr2O4", "space_group": "Fd-3m", "share_of_atoms": 0.167, "formation_energy_eV_per_atom": -2.621, "structure_is_from": "the Materials Project"}, {"formula": "MgCrO4", "space_group": "Cmcm", "share_of_atoms": 0.143, "formation_energy_eV_per_atom": -2.205, "structure_is_from": "the Materials Project"}], "energy_above_that_mixture_meV_per_atom": 59}, "notes_on_the_results": {"notes": ["Through its 4 O, Li shares an edge with 1 Cr, and corners with 6 Mg and 2 Cr. Through its 6 O, Mg shares edges with 2 Mg, and corners with 6 Li and 6 Cr. Through its 4 O, Cr shares an edge with 1 Li, and corners with 2 Li and 6 Mg.", "Occupations of the d shells' natural orbitals, out of 1 for each spin, with U = 1 eV on Cr: Cr, majority 0.97, 0.44, 0.43, 0.41, 0.38 and minority 0.37 × 2, 0.36, 0.33, 0.25.", "The electrons with a U may settle in several states, and this is the lowest that a search found in this cell.", "In our tests on oxides of tetravalent or pentavalent Cr, so narrow a gap in r²SCAN with a U was typically a quarter of HSE06's. So it may be several times too narrow, though the only one that we could set against measurement was too wide."]}, "run_times": {"relaxation_and_ground_state": ["The learned potential PET-OMat, first guess at the structure, which DFT may not use (14 atoms): 9 s on 4 vCPUs (AMD EPYC).", "r²SCAN+U single point, 11 runs: from 8 s (14 atoms, 128 k-points, light settings) to 38 s (14 atoms, 180 k-points, spin-polarised, light settings) on 4 vCPUs (Intel Xeon), summing to 3.8 min.", "r²SCAN+U single point, 14 runs (spin-polarised): from 7 s (28 atoms, 90 k-points, light settings) to 47 s (28 atoms, 144 k-points) on 16 vCPUs (Intel Xeon), summing to 3.6 min.", "r²SCAN+U search for the lowest filling of the orbitals, 2 runs (spin-polarised, light settings): 27 s (28 atoms, 12 k-points) and 1.9 min (14 atoms, 3×3×3 k-mesh) on 4 vCPUs (Intel Xeon).", "r²SCAN+U relaxation (14 atoms, 128 k-points, spin-polarised, 7 steps): 10 s on 16 vCPUs (Intel Xeon).", "r²SCAN+U single point with band energies, 2 runs (28 atoms, 144 k-points, spin-polarised): 27 s (bands at 5 k-points) and 49 s (bands at 121 k-points) on 16 vCPUs (Intel Xeon).", "Together these used 1.8 vCPU-hours."]}}